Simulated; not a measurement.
{"material": "amorphous Al₇₀Hf₁₃Si₉La₈ oxynitride with 7% N", "nominal_atomic_percent": {"Al": 27.39, "Hf": 5.09, "La": 3.13, "N": 4.26, "O": 56.61, "Si": 3.52}, "how_its_cells_were_made": "The learned potential PET-MAD-S 1.6 cooled 6 melts of about 99 atoms (starting temperature 3100 to 3600 K) at 69 to 80 K/ps, with its pressure corrected to DFT's, to 45% of their starting temperature, and then to 300 K in a few ps. VASP, in r²SCAN+rVV10 without spin, then relaxed each glass's atoms and volume at 0 K. Springs kept the hot anions from pairing. So fast a quench leaves more disorder than a real glass has, and the composition may really crystallise or unmix.", "cell": "Number 2 of 6. One cell's values scatter about the glass's.", "atoms_in_the_cell": {"Al": 27, "Hf": 5, "La": 3, "N": 4, "O": 55, "Si": 3}, "structure": {"method": "A learned potential's quench, last relaxed in r²SCAN+rVV10 by our DFT code.", "cubic_cell_side_angstrom": 10.522, "positions_angstrom": {"Al": [[5.39, 6.23, 5.55], [2.6, 1.0, 9.1], [7.37, 9.32, 9.51], [6.04, 6.41, 8.63], [5.03, 0.5, 7.47], [3.84, 0.18, 4.6], [1.91, 7.68, 9.14], [6.06, 3.92, 1.12], [7.03, 0.09, 5.33], [7.47, 1.21, 8.17], [8.75, 4.34, 9.26], [9.03, 0.64, 3.14], [2.44, 9.38, 6.81], [0.76, 5.11, 10.16], [6.94, 7.52, 3.92], [0.96, 1.89, 4.9], [8.91, 3.37, 1.55], [1.26, 3.44, 7.67], [9.2, 3.26, 6.45], [7.73, 7.96, 6.62], [6.03, 7.11, 1.04], [3.69, 4.09, 9.39], [6.18, 0.38, 2.34], [3.52, 7.69, 4.39], [7.43, 4.39, 4.03], [9.39, 7.52, 9.4], [2.36, 6.17, 6.95]], "Hf": [[3.09, 6.35, 1.36], [3.23, 9.43, 1.52], [0.54, 4.97, 2.74], [6.39, 3.87, 7.22], [10.06, 10.09, 8.22]], "La": [[0.63, 8.9, 4.17], [1.13, 1.67, 1.25], [3.53, 3.7, 4.28]], "N": [[2.97, 9.23, 5.11], [8.43, 8.5, 8.18], [3.45, 0.66, 0.18], [7.41, 7.41, 2.2]], "O": [[5.29, 4.44, 5.73], [8.92, 4.27, 3.05], [2.22, 4.41, 6.61], [6.16, 7.07, 6.98], [2.61, 8.07, 0.13], [1.6, 10.24, 2.3], [5.82, 1.81, 1.46], [4.8, 3.17, 10.42], [8.28, 2.94, 8.01], [8.1, 0.63, 6.6], [7.36, 5.21, 8.44], [2.88, 7.95, 7.73], [3.33, 0.17, 7.72], [0.75, 9.9, 6.66], [0.01, 3.87, 1.0], [0.9, 0.65, 9.33], [5.21, 7.36, 4.14], [5.25, 5.53, 0.87], [7.15, 8.87, 5.15], [9.77, 4.91, 6.28], [5.3, 0.44, 5.7], [8.78, 8.56, 0.16], [6.18, 3.96, 2.89], [5.81, 2.08, 7.82], [6.2, 10.27, 8.5], [9.56, 5.86, 9.82], [7.32, 0.69, 3.68], [10.45, 6.35, 3.98], [9.19, 9.47, 2.67], [6.99, 9.87, 1.16], [4.59, 10.43, 2.98], [7.12, 5.97, 4.77], [4.81, 5.08, 8.41], [2.61, 4.75, 0.06], [0.36, 8.45, 9.1], [0.27, 2.42, 6.49], [9.12, 7.5, 5.71], [0.06, 3.82, 8.93], [2.71, 1.52, 4.93], [7.69, 3.38, 5.54], [4.6, 7.92, 1.55], [3.59, 6.39, 5.63], [9.23, 1.68, 1.8], [2.6, 5.25, 2.97], [2.54, 7.81, 2.91], [2.66, 2.76, 8.68], [1.03, 3.21, 3.71], [10.31, 0.75, 4.29], [1.62, 6.01, 8.71], [8.49, 0.41, 9.33], [0.98, 6.21, 1.15], [1.03, 6.97, 6.11], [7.75, 3.83, 0.31], [3.3, 2.54, 2.06], [6.34, 7.63, 9.86]], "Si": [[4.27, 1.95, 0.91], [8.17, 8.77, 1.63], [10.18, 6.3, 5.61]]}}, "density": {"method": "The volume that VASP's r²SCAN+rVV10 gave after the learned potential's quench.", "known_error": "It was 4% from the measured density (root mean square) in 45 oxide glasses and dense films.", "g_per_cm3": 4.36}, "thermal_conductivity": {"method": "Calculated by the harmonic theory of Allen and Feldman, in r²SCAN+rVV10 without spin, by our plane-wave PAW DFT code. That relaxed the cell's atoms again at its volume, to 0.003 eV/Å, and found its force constants by perturbation theory, at 500 eV and Γ. They were interpolated to 4×4×4 wavevectors, with the long-ranged forces of the Born charges. A mode's diffusivity sums its couplings to the others by the heat flux, and we gave that sum's delta function a Gaussian's standard deviation of 1.5 meV, which is four spacings of the lower half of the modes. The modes have Bose–Einstein statistics, and the structure is frozen at every temperature. Anharmonicity, the long free paths of sound waves, any electrons' heat and a film's interfaces are left out.", "known_error": "It usually reads low, and it failed its check on films. For about 55 bulk oxide glasses at room temperature, it gave a median 0.8 of the measured value, and 0.65 to 1.1 for eight in ten. About a quarter of those were measured as diffusivities, which we multiplied by our own heat capacities. For 19 oxide and nitride films the median was 0.8 too, but that range was 0.5 to 1.6, and it predicted the changes between one laboratory's films no better than assuming none. In–Zn and In–Ga–Zn oxides read 0.45 to 0.75, and no oxide of Hf or Zr could be checked. Other temperatures are nearly unchecked, and the cold values can be much lower still, as Si₃N₄'s was at 100 K.", "at_300_k_w_per_m_k": 0.983, "along_x_y_and_z_at_300_k_w_per_m_k": [1.01, 0.944, 0.997], "by_temperature_w_per_m_k": {"100 K": 0.387, "150 K": 0.603, "200 K": 0.77, "250 K": 0.893, "300 K": 0.983, "400 K": 1.1, "500 K": 1.17, "600 K": 1.21}}, "dielectric_response": {"method": "Perturbation theory in r²SCAN+rVV10 by our DFT code, on a shifted 2×2×2 mesh, with the ions' part from the harmonic modes at Γ. One soft mode can dominate that part in a cell.", "known_error": "These weren't themselves checked against measurements. In 356 oxide cells both constants were a median 2% above those of a method in VASP, whose static constant erred by about 25% against measured oxides. That one was 1.6 to 1.8 times too high for five of nine films with much La or Zr, and only 0.4 to 0.6 of the four highest measured constants, those of Nb₂O₅, SrTa₂O₆, LaLuO₃ and a bismuth borate.", "electronic_dielectric_constant": 3.17, "static_dielectric_constant": 10.3, "mean_born_charges_e": {"Al": 2.76, "Hf": 4.43, "La": 4.0, "N": -2.24, "O": -1.98, "Si": 3.05}}, "run_times": ["r²SCAN+rVV10 relaxation, perturbation theory with a field and Allen–Feldman sums in our DFT code (97 atoms): 370 s on 16 vCPUs (AMD EPYC)."]}